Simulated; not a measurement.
{"property": "hyperfine couplings of a paramagnetic defect, as ESR and ENDOR would see them", "host": "monoclinic ZrO₂", "formula": "ZrO2", "defect": "Ag on a site of Zr", "symbol": "Ag_Zr", "charge": -2, "spin_S": "1/2", "method": "Every coupling is calculated by DFT, and not measured, in the plane-wave PAW program VASP 6.6.1 (a patched build), with the tensors as in Szász, Hornos, Marsman and Gali (Phys. Rev. B 88, 075202). Each is under its method's name: the screened hybrid HSE06; DD-PBE0, an unscreened hybrid with a share of 1/ε∞ = 0.206 of exact exchange (with ε∞ from r²SCAN in our DFT code); the meta-GGA r²SCAN; or the GGA PBEsol. With less exact exchange a trapped carrier tends to spread further. The cell has 144 sites, on r²SCAN's lattice from our DFT code, with the Γ point alone, a cutoff of 400 eV and the PAW files Ag_sv_GW, O and Zr_sv_GW. The starting structure and the spin came from an earlier search over sites, shapes and spins, in r²SCAN and HSE06 in our DFT code. HSE06 relaxed it at that spin, aiming at forces under 0.05 eV/Å. Each method was then made self-consistent at that one structure and spin, from HSE06's orbitals. The contact term includes VASP's perturbative term for the core's polarisation at Ag and O, which VASP finds with a GGA's potential in every method. It leaves out the frozen core's polarisation at Zr. The calculation is scalar-relativistic, with no spin–orbit coupling, and so has no g shift and no orbital term. It has no vibrations either. Nuclear spins, moments and abundances are from EasySpin's table, after Stone (IAEA INDC(NDS)-0658 and 0650).", "lab_check": "For transition-metal guests' own nuclei, the method missed its check against 28 measured couplings: HSE06's median error in a coupling's size was 39%, with 8 within 30%. DD-PBE0's was 39%, r²SCAN's 51% and PBEsol's 48%. Even the 16 d³ and d⁵ ions of V to Fe, which have little orbital moment, were all too small in size in HSE06, by 30 to 57%. The 5 d⁷ and d⁸ ions of Co, Ni and Cu, whose orbital term is left out, were all too large, by 15 to 216%. For nuclei other than transition-metal guests' own, the method passed its check against 73 measured couplings of 45 centres: HSE06's median error in a coupling's size was 7%, with 65 within 30%. DD-PBE0's was 7%, r²SCAN's 10% and PBEsol's 19%. HSE06's median error in 16 measured quadrupole couplings' sizes was 8%, and 58 of 71 centres had the point group of their source's model. Signs weren't checked, and many of the measured values were read from abstracts or from others' tables. Another 8 measured centres have no finished calculation.", "known_error": "In tests in HSE06 on a few centres, the largest coupling of the atom with the most spin changed by up to 7% in a cell twice as large (5 centres, in SiC, AlN, Si₃N₄ and HfO₂), by up to 3% with a higher cutoff and finer grids (9 centres), and by under 1% when relaxed further (10). In the first two of those tests, weaker couplings changed by up to 11% and 6%. All of those were at the Γ point. For five more centres in smaller cells of InGaZnO₄, In₂O₃ and ZnO, three of them at a mean-value point, the higher cutoff and finer grids changed none by over 4%. In narrower gaps the spin reaches further, and the errors are larger: for Se⁺ in Si, in PBEsol, 512 sites on a mesh changed the nearest Si's coupling by about 20%, and a weaker one by over a factor of two. Each PAW file was tested on a few small radicals or free ions, against all-electron X2C in PySCF in the same functional, with the coupling's operator by our own code. Each isotope below has VASP's error in a for the worst test with s-like spin, and for the worst with pure p or d spin, whose a comes from polarisation alone, where there was such a test. Those errors are percentages of the all-electron HSE06 value, and a positive one lies on the side away from zero. With p or d spin, much of r²SCAN's and PBEsol's difference from HSE06 in a is this error in the core's treatment, so b and the atoms' spins compare the functionals more fairly. The field gradients weren't tested in that way. Quadrupole couplings of B, Zn, Ga, Ge and In may be somewhat off. Searching 47 defects again, with three times the random moves, found a state that was over 0.1 eV lower at 5 of their 154 stable charges (3%), all in oxides.", "definitions": "Couplings are for H = S·A·I, with the state's whole spin S, and include the sign of the isotope's magnetic moment. The isotropic part a is the contact term. The axial part b is half of the dipolar principal value of largest size, so an axial tensor has a + 2b along its axis and a − b across it. At g = 2, 28.0 MHz splits a line by 1 mT. Vzz is the electric field gradient's principal value of largest size, and η is |Vxx − Vyy|/|Vzz|. In the methods other than HSE06, b and Vzz are from the principal values whose axes lie nearest to HSE06's. An atom's spin is the net spin, in electrons, of all the space that is nearer to it than to any other atom, so a vacancy's is shared among its neighbours. The parts by angular momentum are those within its PAW sphere, which misses much of a diffuse orbital and can take in some of a neighbour's. Places are in Å from the defect's middle. They and the axes are in the Cartesian frame of the primitive cell below. A small v is a vacancy.", "notes": ["Spin lies in the d shell of Ag. Except in high-spin d⁵ and octahedral d³, the missing orbital term can change its couplings by up to a factor of three, or even their sign.", "A small a of Zr is rough, and wasn't used in finding the point group. The couplings were calculated with VASP's fine grid doubled. "], "structure_in_HSE06": {"in_words": "One Ag lies 0.51 Å from a 7-fold site of Zr, with 4 O at 2.07 to 2.21 Å.", "atoms_as_element_x_y_z_spin": ["Ag 0.00 0.00 0.00 0.53", "O 1.62 1.03 0.77 0.13", "O 0.99 -1.81 -0.26 0.10", "O -0.98 1.56 -1.06 0.08", "O -1.40 -1.17 -1.26 0.12", "O 0.58 -0.78 2.53 0.00", "O -1.45 1.62 1.74 0.00", "O -1.95 -1.30 1.57 0.00"]}, "spin_on_all_atoms_by_element": {"HSE06": {"Ag": 0.53, "O": 0.46, "Zr": 0.01}, "DD-PBE0": {"Ag": 0.51, "O": 0.47, "Zr": 0.01}, "r²SCAN": {"Ag": 0.48, "O": 0.5, "Zr": 0.02}, "PBEsol": {"Ag": 0.44, "O": 0.53, "Zr": 0.03}}, "isotopes": {"¹⁰⁷Ag": {"I": "1/2", "γ/2π_MHz/T": -1.731, "natural_abundance_percent": 51.839, "tests_on_radicals": {"with pure d spin": {"all_electron_a_in_HSE06_MHz": 108, "VASP's_error_percent": {"HSE06": 2}}, "with s-like spin": {"all_electron_a_in_HSE06_MHz": -1759, "VASP's_error_percent": {"HSE06": 1, "r²SCAN": 1, "PBEsol": 0}}, "VASP's_error_in_b_in_HSE06_percent": 1}}, "¹⁷O": {"I": "5/2", "γ/2π_MHz/T": -5.774, "Q_barn": -0.0256, "natural_abundance_percent": 0.038, "tests_on_radicals": {"with s-like spin": {"all_electron_a_in_HSE06_MHz": -275, "VASP's_error_percent": {"HSE06": 3, "r²SCAN": 15, "PBEsol": 6}}, "with pure p spin": {"all_electron_a_in_HSE06_MHz": -58.8, "VASP's_error_percent": {"HSE06": 5, "r²SCAN": 69, "PBEsol": 19}}, "VASP's_error_in_b_in_HSE06_percent": 2}}, "⁹¹Zr": {"I": "5/2", "γ/2π_MHz/T": -3.975, "Q_barn": -0.176, "natural_abundance_percent": 11.22, "tests_on_radicals": {"with pure d spin": {"all_electron_a_in_HSE06_MHz": 241, "VASP's_error_percent": {"HSE06": 16, "r²SCAN": 58}}, "with s-like spin": {"all_electron_a_in_HSE06_MHz": -255, "VASP's_error_percent": {"HSE06": -12, "r²SCAN": -9, "PBEsol": -10}}, "VASP's_error_in_b_in_HSE06_percent": 0}}}, "about_the_shells": "No symmetry was imposed on the runs. The approximate point group has those of the crystal's operations that keep the nearby atoms within 0.07 Å (0.2 Å in a flexible network, if its bonds match), and the main spins and their couplings within 15%, in HSE06 or on a mesh if one was run. Spins and tensors are averaged over it, since the supercell and its k-point often have less symmetry than the defect. Where they split like nuclei by more than that, the group found is too low. A shell is the nuclei of one element that lie about as far from the defect's middle and whose principal values match within about 5% of the largest, by symmetry or by chance. Its values are their mean, and its place, neighbours and axis are those of one of them. Only the defect's own atoms, those with the most spin and the most strongly coupled are given, and none that lies nearly as close to the defect's image in the next cell. The values are for one frozen structure, whose spin can be gathered on fewer atoms than ESR finds. A real centre that hops or tunnels between like distortions shows their average, and one on another of the host's sites may differ.", "approximate_point_group": "C1", "shells": [{"nucleus": "¹⁰⁷Ag", "count": 1, "role": "the defect's own and the one with the most spin in HSE06", "place_Å": "0.00 0.00 0.00", "neighbours": "4 O at 2.07 to 2.21 Å", "spin_on_each_atom": {"HSE06": 0.527, "DD-PBE0": 0.514, "r²SCAN": 0.479, "PBEsol": 0.444}, "spin_in_its_sphere_in_HSE06": {"s": -0.005, "p": -0.003, "d": 0.544}, "isotropic_a_MHz": {"HSE06": 123, "DD-PBE0": 115, "r²SCAN": 114, "PBEsol": 63.6}, "core's_part_of_a_in_HSE06_MHz": 21.5, "axial_b_MHz": {"HSE06": 35.4, "DD-PBE0": 34.6, "r²SCAN": 31.4, "PBEsol": 30.1}, "principal_values_in_HSE06_MHz": [194, 98.0, 77.2], "axis_of_b_in_HSE06": "-0.45 -0.08 0.89"}, {"nucleus": "¹⁷O", "count": 1, "place_Å": "1.62 1.03 0.77", "from_the_nearest_atom_with_the_most_spin_Å": 2.07, "neighbours": "2 Zr at 1.99 to 2.08 Å and 1 Ag at 2.07 Å", "spin_on_each_atom": {"HSE06": 0.128, "DD-PBE0": 0.13, "r²SCAN": 0.136, "PBEsol": 0.136}, "spin_in_its_sphere_in_HSE06": {"s": 0.008, "p": 0.11}, "isotropic_a_MHz": {"HSE06": -61.0, "DD-PBE0": -58.7, "r²SCAN": -62.7, "PBEsol": -48.5}, "core's_part_of_a_in_HSE06_MHz": 17.7, "axial_b_MHz": {"HSE06": -21.3, "DD-PBE0": -21.4, "r²SCAN": -22.3, "PBEsol": -21.2}, "principal_values_in_HSE06_MHz": [-104, -40.1, -39.2], "axis_of_b_in_HSE06": "0.82 0.44 0.36", "quadrupole_coupling_eQVzz/h_MHz": {"HSE06": -2.94, "DD-PBE0": -2.96, "r²SCAN": -2.92, "PBEsol": -3.08}, "η_in_HSE06": 0.19}, {"nucleus": "¹⁷O", "count": 1, "place_Å": "-1.40 -1.17 -1.26", "from_the_nearest_atom_with_the_most_spin_Å": 2.21, "neighbours": "3 Zr at 2.15 to 2.23 Å and 1 Ag at 2.21 Å", "spin_on_each_atom": {"HSE06": 0.12, "DD-PBE0": 0.122, "r²SCAN": 0.126, "PBEsol": 0.129}, "spin_in_its_sphere_in_HSE06": {"s": 0.007, "p": 0.104}, "isotropic_a_MHz": {"HSE06": -50.9, "DD-PBE0": -49.5, "r²SCAN": -54.6, "PBEsol": -44.2}, "core's_part_of_a_in_HSE06_MHz": 17.0, "axial_b_MHz": {"HSE06": -20.6, "DD-PBE0": -20.7, "r²SCAN": -21.0, "PBEsol": -20.3}, "principal_values_in_HSE06_MHz": [-92.1, -30.3, -30.3], "axis_of_b_in_HSE06": "0.61 0.51 0.60", "quadrupole_coupling_eQVzz/h_MHz": {"HSE06": -1.97, "DD-PBE0": -2.01, "r²SCAN": -2.05, "PBEsol": -2.22}, "η_in_HSE06": 0.28}, {"nucleus": "¹⁷O", "count": 1, "place_Å": "0.99 -1.81 -0.26", "from_the_nearest_atom_with_the_most_spin_Å": 2.08, "neighbours": "2 Zr at 1.97 to 2.09 Å and 1 Ag at 2.08 Å", "spin_on_each_atom": {"HSE06": 0.105, "DD-PBE0": 0.106, "r²SCAN": 0.109, "PBEsol": 0.108}, "spin_in_its_sphere_in_HSE06": {"s": 0.007, "p": 0.091}, "isotropic_a_MHz": {"HSE06": -55.2, "DD-PBE0": -53.5, "r²SCAN": -56.1, "PBEsol": -45.9}, "core's_part_of_a_in_HSE06_MHz": 14.4, "axial_b_MHz": {"HSE06": -17.6, "DD-PBE0": -17.7, "r²SCAN": -18.0, "PBEsol": -16.9}, "principal_values_in_HSE06_MHz": [-90.4, -37.8, -37.4], "axis_of_b_in_HSE06": "-0.41 0.86 0.30", "quadrupole_coupling_eQVzz/h_MHz": {"HSE06": -3.1, "DD-PBE0": -3.13, "r²SCAN": -3.06, "PBEsol": -3.23}, "η_in_HSE06": 0.32}, {"nucleus": "¹⁷O", "count": 1, "place_Å": "-0.98 1.56 -1.06", "from_the_nearest_atom_with_the_most_spin_Å": 2.12, "neighbours": "3 Zr at 2.09 to 2.22 Å and 1 Ag at 2.12 Å", "spin_on_each_atom": {"HSE06": 0.079, "DD-PBE0": 0.081, "r²SCAN": 0.086, "PBEsol": 0.089}, "spin_in_its_sphere_in_HSE06": {"s": 0.005, "p": 0.069}, "isotropic_a_MHz": {"HSE06": -40.6, "DD-PBE0": -39.5, "r²SCAN": -42.4, "PBEsol": -34.9}, "core's_part_of_a_in_HSE06_MHz": 11.1, "axial_b_MHz": {"HSE06": -13.8, "DD-PBE0": -14.0, "r²SCAN": -14.6, "PBEsol": -14.2}, "principal_values_in_HSE06_MHz": [-68.2, -26.9, -26.7], "axis_of_b_in_HSE06": "-0.48 0.63 -0.60", "quadrupole_coupling_eQVzz/h_MHz": {"HSE06": -1.62, "DD-PBE0": -1.67, "r²SCAN": -1.7, "PBEsol": -1.95}, "η_in_HSE06": 0.23}, {"nucleus": "⁹¹Zr", "count": 1, "place_Å": "2.71 2.54 0.03", "from_the_nearest_atom_with_the_most_spin_Å": 3.71, "neighbours": "7 O at 1.99 to 2.28 Å", "spin_on_each_atom": {"HSE06": 0.004, "DD-PBE0": 0.005, "r²SCAN": 0.005, "PBEsol": 0.007}, "spin_in_its_sphere_in_HSE06": {"s": 0.001, "p": 0.001, "d": 0.003}, "isotropic_a_MHz": {"HSE06": -9.57, "DD-PBE0": -9.8, "r²SCAN": -9.93, "PBEsol": -11.3}, "axial_b_MHz": {"HSE06": -1.28, "DD-PBE0": -1.31, "r²SCAN": -1.39, "PBEsol": -1.49}, "principal_values_in_HSE06_MHz": [-12.1, -8.65, -7.92], "axis_of_b_in_HSE06": "0.53 0.66 -0.53", "quadrupole_coupling_eQVzz/h_MHz": {"HSE06": -24.4, "DD-PBE0": -24.4, "r²SCAN": -24.1, "PBEsol": -24.0}, "η_in_HSE06": 0.78}, {"nucleus": "¹⁷O", "count": 1, "place_Å": "3.89 1.49 1.67", "from_the_nearest_atom_with_the_most_spin_Å": 4.49, "neighbours": "4 Zr at 2.12 to 2.28 Å", "spin_on_each_atom": {"HSE06": 0.011, "DD-PBE0": 0.011, "r²SCAN": 0.014, "PBEsol": 0.016}, "spin_in_its_sphere_in_HSE06": {"s": 0.001, "p": 0.009}, "isotropic_a_MHz": {"HSE06": -3.89, "DD-PBE0": -3.91, "r²SCAN": -5.13, "PBEsol": -4.14}, "core's_part_of_a_in_HSE06_MHz": 1.45, "axial_b_MHz": {"HSE06": -1.89, "DD-PBE0": -1.97, "r²SCAN": -2.4, "PBEsol": -2.62}, "principal_values_in_HSE06_MHz": [-7.67, -2.03, -1.98], "axis_of_b_in_HSE06": "0.96 0.13 0.26", "quadrupole_coupling_eQVzz/h_MHz": {"HSE06": -0.73, "DD-PBE0": -0.73, "r²SCAN": -0.74, "PBEsol": -0.74}, "η_in_HSE06": 0.35}, {"nucleus": "⁹¹Zr", "count": 1, "place_Å": "2.71 -2.72 0.02", "from_the_nearest_atom_with_the_most_spin_Å": 3.84, "neighbours": "7 O at 1.97 to 2.28 Å", "spin_on_each_atom": {"HSE06": 0.007, "DD-PBE0": 0.008, "r²SCAN": 0.009, "PBEsol": 0.011}, "spin_in_its_sphere_in_HSE06": {"s": 0.001, "p": 0.001, "d": 0.006}, "isotropic_a_MHz": {"HSE06": -4.96, "DD-PBE0": -5.1, "r²SCAN": -4.54, "PBEsol": -5.03}, "axial_b_MHz": {"HSE06": -1.22, "DD-PBE0": -1.25, "r²SCAN": -1.28, "PBEsol": -1.41}, "principal_values_in_HSE06_MHz": [-7.4, -3.92, -3.56], "axis_of_b_in_HSE06": "0.91 -0.32 0.27", "quadrupole_coupling_eQVzz/h_MHz": {"HSE06": 31.1, "DD-PBE0": 31.0, "r²SCAN": 30.2, "PBEsol": 30.6}, "η_in_HSE06": 0.98}], "agreement_between_methods": {"about": "Each is against HSE06. The overlap is 1 − Σ|s − s′|/Σ(|s| + |s′|) over all atoms, and is 1 where their spins are the same. The counts and the mean are over the shells above that have a principal value of 5 MHz or more in HSE06, and the mean is of the changes' sizes, in the principal value whose axis lies nearest to that of HSE06's largest. DD-PBE0 has nearly HSE06's share of exact exchange in this host, so their agreement is little test.", "DD-PBE0": {"overlap_of_the_atoms'_spins": 0.99, "shells_with_the_same_sign_of_a": "8 of 8", "same_strongest_shell": true, "mean_change_in_the_largest_principal_value_percent": 2}, "r²SCAN": {"overlap_of_the_atoms'_spins": 0.95, "shells_with_the_same_sign_of_a": "8 of 8", "same_strongest_shell": true, "mean_change_in_the_largest_principal_value_percent": 8}, "PBEsol": {"overlap_of_the_atoms'_spins": 0.92, "shells_with_the_same_sign_of_a": "8 of 8", "same_strongest_shell": true, "mean_change_in_the_largest_principal_value_percent": 15}}, "host_crystal": {"space_group": "P2_1/c", "primitive_cell_Å": ["5.1534 0.0000 -0.0098", "0.0000 5.2249 0.0000", "-0.8617 0.0000 5.2606"], "supercell_matrix": [[-1, -2, -1], [1, -2, 1], [-2, 1, 1]], "nearest_image_Å": 12.5}, "run_times": ["a rough start in PBEsol or PBEsol+U, an HSE06 relaxation, and the couplings in HSE06 and then in the three other methods, in VASP (144 atoms): 8,518 s on 16 vCPUs (AMD EPYC)."]}